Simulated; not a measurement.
{"formula": "Ru3Sn7", "space_group": "Im-3m", "property": "relaxed structure and ground state", "method": {"name": "SCAN", "program": "VASP 6.6.1", "in_general": "The crystal is relaxed with density functional theory in VASP, a plane-wave PAW code, using SCAN, a meta-GGA functional, with spin. DFT starts from a learned potential's guess (PET-MAD or PET-OMat) where that lies near the starting structure, and from the starting structure too where the guess goes far. A few collinear magnetic orders are tried wherever a moment survives, and the relaxation keeps the starting symmetry unless such an order lowers it. All this is at 0 K, for perfectly ordered crystals, without zero-point energy, spin–orbit coupling, a Hubbard U or long-range dispersion forces. VASP gives the energies, forces and stresses, and our own optimiser moves the atoms and the cell, with the stress corrected for the finite cutoff."}, "structure": {"cell": {"a": 9.352}, "sites": [["Ru", "12e", 0.3449, 0, 0], ["Sn", "12d", 0.25, 0, 0.5], ["Sn", "16f", 0.1604, 0.1604, 0.1604]], "relaxed_in": "SCAN", "starting_structure": "a measured one from the Crystallography Open Database", "before_relaxation": {"space_group": "Im-3m", "cell": {"a": 9.353}, "sites": [["Ru", "12e", 0.3451, 0, 0], ["Sn", "12d", 0.25, 0, 0.5], ["Sn", "16f", 0.1611, 0.1611, 0.1611]]}}, "values": {"volume_Å3_per_atom": 20.45, "density_g_per_cm3": 9.21, "formation_energy_eV_per_atom": -0.203, "band_gap_eV": 0.0, "magnetic_order": "none"}, "measured": ["Measured at an unlisted temperature: a = 9.353 Å (Eriksson and Lanner, Acta Crystallographica E, 2001; COD 2200583). The relaxed volume is the same. In the measured cell, the relaxed fractional coordinates put every atom within 0.02 Å of its measured place."], "notes_on_the_results": {"notes": ["Relaxed Ru₃Sn₇: space group Im-3m, 20 atoms in the primitive cell, 20.45 Å³ per atom, 9.21 g/cm³", "Neighbours: Ru has 8 Sn (4 at 2.73 and 4 at 2.75 Å) and 1 Ru at 2.90 Å. Sn1 has 4 Ru at 2.75 Å and 4 Sn at 3.31 Å. Sn2 has 3 Ru at 2.73 Å and 4 Sn (1 at 2.90 and 3 at 3.00 Å).", "Formation energy: −0.203 eV per atom, from hcp Ru (space group P6_3/mmc) and grey Sn (space group Fd-3m).", "Magnetism: no moments. No lower state came from starting with parallel spins.", "Band gap (SCAN): none, so it is a metal. The density of states at the Fermi level, averaged over about 0.1 eV, is 0.42 per eV per atom."]}, "run_times": {"this_calculation": ["VASP, SCAN single point, 4 runs (20 atoms): from 21 min (3×3×3 k-mesh, spin-polarised, light settings) to 4.1 h (4×4×4 k-mesh) on 4 vCPUs (AMD EPYC), summing to 6.8 h.", "VASP, SCAN single point (20 atoms, 5×5×5 k-mesh): 87 min on 16 vCPUs (AMD EPYC).", "The learned potential PET-OMat, finite-difference Hessian to precondition DFT's relaxation (20 atoms): 7 s on 4 vCPUs (Intel Xeon).", "VASP, SCAN relaxation (20 atoms, 3×3×3 k-mesh, 4 steps): 92 min on 16 vCPUs (AMD EPYC).", "VASP, SCAN single point with band energies (20 atoms, 5×5×5 k-mesh, bands at 32 k-points): 36 min on 16 vCPUs (AMD EPYC).", "Together these used 85 vCPU-hours."]}}